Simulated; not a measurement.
{"material": "amorphous SiO₂/largely crystalline HfO₂ with an oxide layer of Hg, at 3.6×10¹⁴ cations/cm²", "family": "thinner and thicker dipole layers between amorphous silica and largely crystalline hafnia", "design": {"dopant": "Hg", "codopant": null, "share": 50, "cations": 4}, "added_cations_1e14_per_cm2": {"Hg": 3.63}, "method": "Learned potentials made this structure. NEP89 quenched the two films, and PET-MAD relaxed them, and then, with every mass set to 25 u, melted the middle of the stack at 5000 K, held it at 3200 K for 4.5 ps, cooled it to 1400 K in 9 ps and then to 100 K, and relaxed it. r²SCAN at 500 eV (PAW, Γ point, dipole correction) then relaxed it for up to 12 steps, towards 0.12 eV/Å. Atoms tagged 0 stayed where the potentials put them, and those tagged 2 moved as one body. The undoped stacks' and crystalline oxides' values were calculated beforehand in the DFT code, with the same PAW files. A threshold shift is the vacuum step of a blank, which is the same stack with a layer of HfO₂, less this stack's. The blank's layer has as many cations as this one. What HSE06 adds to the blank is taken from a blank with eight. No cell was tested for whether bonds still join the silica to the hafnia.", "check_against_measurements": "At this dose the method failed its check. With La, Al and Y, mean shifts from the blank were 0.165 V off, where predicting no shift gives 0.166, though the three came out in the measured order. From the stack with no layer, which wasn't the check's zero, they were 0.05 V off. The measured values were interpolated or scaled from other doses, and the other elements and quantities are unchecked at this one. No measured shift was compared for Hg.", "limits": "There is no silicon channel, gate metal or fixed charge, and the layer was put at the interface by hand. The potentials have no explicit long-range electrostatics. PET-MAD's energies favour large dipoles more than r²SCAN's do, so it probably exaggerates differences between layers. The slab's free faces can set its gap. The melt's height is fixed by an assumed volume for each oxide, which the added thickness mostly repeats.", "note": "This is one small glass. Its step scatters from glass to glass by 0.6 to 1.2 V, depending on the layer, so only the mean of many is a prediction. A state's shares are as the DFT code divides it among the atoms, and another division would give other shares.", "zero_of_the_shifts": "The blank only adds HfO₂ to HfO₂, which should shift nothing, yet its vacuum step lies 0.21 ± 0.05 V from that of the stack with no layer, for an unknown cause. So the zero of these shifts is unsure by about that much, and those from the blank were mostly more negative than the measured ones.", "threshold_shift_of_all_cells_V": {"mean": -0.625, "standard_error": 0.087, "cells": 96, "mean_from_the_stack_with_no_layer": -0.365}, "r2SCAN": {"vacuum_step_hafnia_less_silica_eV": -0.853, "slab_gap_eV": 2.943, "highest_filled_state_shares": {"O": 0.91, "Si": 0.0, "Hf": 0.04, "Hg": 0.05}, "lowest_empty_state_shares": {"O": 0.49, "Si": 0.01, "Hf": 0.09, "Hg": 0.42}, "threshold_shift_V": -0.76, "largest_force_left_eV_per_angstrom": 0.111, "dopants": {"Hg": {"effective_coordination_number": 2.23, "oxygen_bond_angstrom": 2.047, "share_of_its_oxygens_on_Si": 0.11, "share_of_its_oxygens_on_Hf": 0.89}}, "Si_O_Si_bridges": 46, "oxygens_on_one_Si": 4, "O_O_bonds": 0}, "structure_from_the_learned_potentials": {"cell_angstrom": [10.5, 10.5, 28.0], "elements": "O O O O O O Si O O O O Si O Si O O O O O O Si Si O O O Si O O Si Si O O Si O O O Si Si O O O Si O Si O Si O O O O O Si Si Si O O Si Si O Si O Si O Si O O O Si O O O Si O Hf Hf O O Hf O Hf Hf O O Hf O O Hf O O O O O Hf Hf Hf O O O O O O Hf O Hf O O O Hf O Hf O Hf Hf Hf O O Hf O O O O O O Hf O O O O O O O O Hf O O O Hf Hf O O Hf Hf O O Hg O O O O Hg Hg Hg", "tags": "01110010100100101010101110010100001011001011010001100111001001001101110112221122112222222111111122212222122211122111112121111222112112212122211111111111", "positions_angstrom": [[5.513, 0.102, 5.598], [9.5, 0.653, 9.853], [10.425, 6.637, 12.097], [5.844, 7.262, 10.765], [1.048, 9.253, 6.362], [4.401, 6.578, 8.487], [4.31, 3.603, 9.665], [0.268, 1.223, 5.557], [6.042, 1.613, 12.388], [9.171, 1.807, 7.544], [7.974, 6.078, 5.429], [4.558, 2.07, 12.089], [6.774, 4.021, 6.408], [9.333, 6.546, 8.171], [8.176, 0.014, 12.188], [2.059, 8.61, 8.676], [8.975, 8.693, 10.697], [5.366, 3.629, 8.489], [9.294, 6.391, 9.773], [2.837, 3.448, 9.049], [5.01, 7.782, 9.46], [8.251, 4.642, 6.208], [4.343, 4.879, 10.69], [7.865, 6.708, 12.143], [4.144, 3.465, 12.837], [6.03, 10.327, 8.613], [4.247, 4.987, 6.445], [6.86, 10.457, 10.019], [10.263, 1.562, 8.696], [2.428, 8.868, 10.199], [8.074, 7.434, 7.616], [4.642, 2.486, 6.19], [9.298, 1.867, 5.923], [9.106, 3.44, 5.486], [6.505, 1.366, 17.109], [2.879, 0.58, 6.098], [7.259, 0.902, 13.144], [1.427, 6.191, 11.608], [4.71, 0.629, 8.072], [7.489, 8.835, 5.502], [3.447, 0.961, 12.471], [4.408, 0.924, 6.482], [1.967, 7.567, 11.006], [1.893, 0.906, 11.906], [7.22, 0.104, 7.559], [4.076, 4.982, 12.288], [5.75, 8.758, 8.375], [9.016, 5.047, 7.597], [2.831, 7.26, 6.541], [1.687, 2.385, 11.244], [1.848, 10.247, 10.766], [1.318, 0.357, 6.478], [1.547, 7.996, 7.268], [1.516, 3.455, 10.033], [2.365, 4.894, 19.046], [1.282, 4.955, 10.577], [7.268, 7.373, 6.183], [4.265, 6.544, 6.865], [6.147, 8.198, 13.504], [5.257, 3.793, 6.876], [1.049, 0.831, 8.015], [6.288, 7.096, 12.337], [5.643, 7.14, 6.222], [7.098, 10.354, 5.947], [4.584, 2.267, 10.501], [4.034, 8.847, 10.218], [0.276, 7.023, 7.551], [8.392, 10.218, 10.607], [5.331, 5.829, 12.988], [0.201, 3.002, 9.246], [8.124, 0.929, 5.285], [9.129, 7.14, 11.203], [0.878, 0.527, 13.053], [0.499, 1.908, 22.284], [0.5, 7.163, 22.282], [5.752, 3.061, 22.706], [4.424, 7.346, 15.583], [4.004, 0.285, 18.568], [9.254, 8.312, 22.707], [9.251, 9.748, 21.178], [2.561, 8.573, 16.345], [1.454, 10.14, 16.732], [2.245, 8.31, 22.708], [7.499, 7.164, 22.287], [7.499, 0.658, 20.698], [3.999, 0.658, 20.696], [2.25, 4.497, 21.185], [5.75, 8.312, 22.715], [9.25, 5.87, 22.656], [0.649, 7.551, 16.449], [0.627, 4.728, 17.152], [9.274, 7.052, 18.377], [5.542, 9.094, 15.285], [2.445, 3.548, 17.324], [0.409, 0.404, 18.364], [8.879, 1.738, 18.762], [7.503, 3.385, 20.891], [4.0, 5.91, 20.7], [0.503, 5.901, 20.703], [8.215, 2.046, 13.767], [0.501, 3.375, 20.893], [3.999, 7.16, 22.287], [5.747, 0.62, 22.652], [2.249, 9.745, 21.177], [2.375, 2.936, 15.47], [0.5, 8.625, 20.884], [2.252, 5.868, 22.657], [5.751, 4.501, 21.181], [9.519, 0.868, 16.614], [7.217, 2.377, 15.456], [7.299, 9.192, 16.673], [5.749, 9.749, 21.183], [9.254, 4.499, 21.184], [7.469, 6.219, 18.569], [4.29, 9.508, 17.07], [3.756, 2.116, 17.945], [9.663, 3.26, 17.754], [5.775, 7.273, 18.78], [2.248, 3.057, 22.714], [4.041, 4.994, 16.971], [4.0, 3.383, 20.896], [2.209, 10.081, 19.108], [2.638, 5.691, 12.629], [5.353, 5.517, 15.552], [6.873, 5.912, 16.63], [9.249, 0.618, 22.651], [4.001, 8.632, 20.898], [0.499, 0.651, 20.699], [3.59, 9.637, 14.718], [9.354, 9.71, 18.987], [7.499, 5.911, 20.703], [0.99, 2.303, 18.1], [7.664, 0.137, 18.352], [9.25, 3.06, 22.71], [5.748, 5.87, 22.655], [9.001, 4.612, 19.025], [7.5, 1.914, 22.28], [0.664, 6.334, 18.284], [7.499, 8.632, 20.896], [2.248, 0.616, 22.649], [3.999, 1.91, 22.281], [4.12, 6.217, 18.667], [8.473, 3.574, 16.261], [5.844, 10.165, 19.122], [9.225, 8.407, 16.336], [6.55, 0.296, 14.499], [2.551, 7.365, 18.069], [5.796, 4.767, 19.074], [5.789, 3.618, 15.1], [10.392, 0.766, 14.792], [6.045, 3.01, 18.201], [3.072, 1.112, 15.044]]}, "structure_after_r2SCAN": {"cell_angstrom": [10.5, 10.5, 28.0], "elements": "O O O O O O Si O O O O Si O Si O O O O O O Si Si O O O Si O O Si Si O O Si O O O Si Si O O O Si O Si O Si O O O O O Si Si Si O O Si Si O Si O Si O Si O O O Si O O O Si O Hf Hf O O Hf O Hf Hf O O Hf O O Hf O O O O O Hf Hf Hf O O O O O O Hf O Hf O O O Hf O Hf O Hf Hf Hf O O Hf O O O O O O Hf O O O O O O O O Hf O O O Hf Hf O O Hf Hf O O Hg O O O O Hg Hg Hg", "tags": "01110010100100101010101110010100001011001011010001100111001001001101110112221122112222222111111122212222122211122111112121111222112112212122211111111111", "positions_angstrom": [[5.513, 0.102, 5.598], [9.513, 0.623, 9.821], [10.463, 6.64, 12.096], [5.906, 7.304, 10.757], [1.048, 9.253, 6.362], [4.401, 6.578, 8.487], [4.315, 3.62, 9.675], [0.268, 1.223, 5.557], [6.117, 1.634, 12.473], [9.171, 1.807, 7.544], [7.974, 6.078, 5.429], [4.655, 2.117, 12.123], [6.774, 4.021, 6.408], [9.333, 6.546, 8.171], [8.247, 0.063, 12.155], [2.059, 8.61, 8.676], [8.973, 8.677, 10.709], [5.366, 3.629, 8.489], [9.327, 6.389, 9.766], [2.837, 3.448, 9.049], [5.033, 7.776, 9.461], [8.251, 4.642, 6.208], [4.349, 4.904, 10.691], [7.91, 6.64, 12.109], [4.271, 3.521, 12.866], [6.03, 10.327, 8.613], [4.247, 4.987, 6.445], [6.869, 10.448, 10.016], [10.263, 1.562, 8.696], [2.454, 8.885, 10.191], [8.074, 7.434, 7.616], [4.642, 2.486, 6.19], [9.298, 1.867, 5.923], [9.106, 3.44, 5.486], [7.108, 1.564, 17.106], [2.879, 0.58, 6.098], [7.444, 1.025, 13.134], [1.465, 6.208, 11.604], [4.71, 0.629, 8.072], [7.489, 8.835, 5.502], [3.528, 1.012, 12.479], [4.408, 0.924, 6.482], [1.969, 7.606, 11.018], [1.993, 0.935, 11.895], [7.22, 0.104, 7.559], [4.133, 5.028, 12.3], [5.75, 8.758, 8.375], [9.016, 5.047, 7.597], [2.831, 7.26, 6.541], [1.751, 2.426, 11.273], [1.942, 10.303, 10.729], [1.318, 0.357, 6.478], [1.547, 7.996, 7.268], [1.529, 3.466, 10.047], [2.959, 5.045, 19.078], [1.31, 4.979, 10.563], [7.268, 7.373, 6.183], [4.265, 6.544, 6.865], [6.375, 8.222, 13.523], [5.257, 3.793, 6.876], [1.049, 0.831, 8.015], [6.371, 7.136, 12.329], [5.643, 7.14, 6.222], [7.098, 10.354, 5.947], [4.664, 2.313, 10.533], [4.054, 8.83, 10.222], [0.276, 7.023, 7.551], [8.406, 10.208, 10.593], [5.37, 5.92, 12.964], [0.208, 2.987, 9.281], [8.124, 0.929, 5.285], [9.166, 7.124, 11.201], [0.954, 0.496, 13.001], [1.11, 2.086, 22.306], [1.11, 7.341, 22.304], [6.363, 3.239, 22.728], [4.886, 7.483, 15.742], [4.616, 0.469, 18.606], [9.864, 8.491, 22.729], [9.861, 9.926, 21.2], [3.053, 8.706, 16.414], [1.965, 10.296, 16.768], [2.855, 8.489, 22.73], [8.11, 7.342, 22.309], [8.11, 0.837, 20.72], [4.609, 0.837, 20.718], [2.86, 4.675, 21.207], [6.361, 8.49, 22.737], [9.861, 6.048, 22.678], [1.205, 7.68, 16.499], [1.225, 4.892, 17.181], [9.844, 7.216, 18.41], [5.992, 9.224, 15.364], [3.036, 3.7, 17.356], [0.991, 0.577, 18.421], [9.524, 1.905, 18.787], [8.114, 3.563, 20.913], [4.61, 6.088, 20.722], [1.113, 6.08, 20.725], [8.455, 2.191, 13.604], [1.112, 3.554, 20.915], [4.61, 7.339, 22.309], [6.357, 0.799, 22.674], [2.859, 9.924, 21.199], [2.944, 3.084, 15.501], [1.11, 8.804, 20.906], [2.863, 6.047, 22.679], [6.362, 4.68, 21.203], [10.023, 0.948, 16.676], [7.745, 2.562, 15.414], [7.858, 9.34, 16.688], [6.36, 9.927, 21.205], [9.864, 4.677, 21.206], [8.037, 6.395, 18.595], [4.84, 9.706, 17.088], [4.362, 2.303, 18.001], [10.246, 3.431, 17.74], [6.352, 7.453, 18.819], [2.858, 3.236, 22.736], [4.636, 5.122, 17.022], [4.611, 3.562, 20.918], [2.818, 10.267, 19.128], [2.678, 5.713, 12.62], [5.875, 5.693, 15.58], [7.412, 6.078, 16.647], [9.859, 0.796, 22.673], [4.611, 8.81, 20.92], [1.11, 0.83, 20.721], [4.034, 9.754, 14.764], [9.939, 9.87, 19.015], [8.109, 6.089, 20.725], [1.565, 2.464, 18.075], [8.279, 0.307, 18.322], [9.861, 3.238, 22.732], [6.358, 6.048, 22.677], [9.601, 4.776, 19.024], [8.111, 2.093, 22.302], [1.234, 6.464, 18.357], [8.109, 8.811, 20.918], [2.859, 0.794, 22.671], [4.609, 2.089, 22.303], [4.704, 6.392, 18.691], [9.107, 3.67, 16.178], [6.462, 10.365, 19.129], [9.771, 8.516, 16.369], [6.924, 0.421, 14.563], [3.097, 7.523, 18.154], [6.397, 4.936, 19.1], [6.341, 3.825, 15.081], [10.751, 0.742, 14.835], [6.651, 3.19, 18.209], [3.542, 1.226, 15.116]]}, "run_times": ["melt and quench of 2 cells with the learned potential PET-MAD, 64 runs (152 atoms): 1,968 to 5,319 s each on 4 vCPUs (AMD EPYC, Intel Xeon).", "r²SCAN relaxation, 122 runs (152 atoms): 125 to 1,780 s each on 16 vCPUs (AMD EPYC, Intel Xeon).", "HSE06 single point, 4 runs (152 atoms): 335 to 426 s each on 16 vCPUs (AMD EPYC)."]}